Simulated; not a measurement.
{"formula": "Rb2KAcF8", "space_group": "I-4m2", "property": "magnetic ground state among collinear orders", "method": {"name": "r²SCAN", "program": "dft", "known_error": "On oxides and halides that come out as metals without a U in our tests, it told rightly whether a magnet has a net moment or is an antiferromagnet in 25 of 44, and gave moments to 32 of 38 that have no magnetic order."}, "notes": ["The moments are spins alone, and a site's is that within a sphere whose radius is about 0.4 of its atom's shortest bond.", "The values with spin–orbit coupling rest on a further run, with no atom moved and the spins started along c. All the others leave it out.", "r²SCAN can give a metal moments that are too large, or that the real one lacks, and can choose the wrong order."], "caution": "Some of these results are doubtful; see the notes after them.", "structure": {"cell": {"a": 6.725, "c": 10.528}, "sites": [["Rb", "2a", 0, 0, 0], ["Rb", "2c", 0, 0.5, 0.25], ["K", "2b", 0, 0, 0.5], ["Ac", "2d", 0, 0.5, 0.75], ["F", "16j", 0.222, 0.2662, 0.6301]], "relaxed_in": "r²SCAN", "starting_structure": "a calculated one from the Alexandria database"}, "values": {"magnetic_order": "ferromagnetic", "kind_of_order_is_decided_in_this_method": false, "net_moment_μB_per_formula_unit": 2.0, "magnetisation_T": 0.098, "site_moments_μB": {"F": 0.26}, "spin_polarisation_at_fermi_level_percent": -100, "whole_band_gap_of_the_insulating_spin_eV": 7.8, "with_spin_orbit": {"sizes_of_spin_moments_μB": {"F": 0.26}, "net_spin_moment_μB_per_formula_unit": 2.0}, "without_it_on_the_same_k_points": {"sizes_of_spin_moments_μB": {"F": 0.26}, "net_spin_moment_μB_per_formula_unit": 2.0}, "list_of_orders": [{"order": "parallel spins", "energy_meV_per_magnetic_atom": 0}, {"order": "spins opposed in none of the F–F pairs at 2.53 Å, none at 2.77 Å, all at 2.99 Å and none at 4.34 Å", "energy_meV_per_magnetic_atom": 0.6}, {"order": "spins opposed in none of the F–F pairs at 2.53 Å, half at 2.77 Å, half at 2.99 Å and half at 4.34 Å", "energy_meV_per_magnetic_atom": 24}, {"order": "spins opposed in none of the F–F pairs at 2.53 Å, none at 2.77 Å, all at 2.99 Å and none at 4.34 Å (0.3 μB on only 3/4 of the F)", "energy_meV_per_magnetic_atom": 24}, {"order": "spins opposed in all of the F–F pairs at 2.53 Å, none at 2.77 Å, half at 2.99 Å and all at 4.34 Å (0.2 μB on F)", "energy_meV_per_magnetic_atom": 62}]}, "ground_state": {"method": "r²SCAN", "program": "dft", "energy_above_hull_meV_per_atom": 128}, "notes_on_the_results": {"notes": ["A second start reached a lower form with another magnetic state, so the kind of order isn't decided.", "By their coarse meshes of k-points, the list's energies can be several meV off.", "The polarisation is averaged over about 0.1 eV, and is negative since it favours the minority spin.", "Started from a learned potential's guess instead, DFT relaxes the crystal into another form, with space group C2 and 20.22 Å³ per atom, which is 40 meV per atom lower, and which the energy above the hull doesn't count. That form is ferrimagnetic, with moments of up to 0.48 μB within atomic spheres.", "The magnetic order is undecided, since the lowest states are too close to rank with confidence. One of them has opposed spins and no net moment, and the values are for another.", "This is the lowest state found from 34 collinear starts. The list's distances and energies, per F, are from rougher runs with fewer k-points, on the structure relaxed from parallel spins. With the full k-points, and relaxed only where that promised a gain, the best other state lies 1.3 meV per F higher. The list leaves out further states, from +24 up.", "It is a half-metal, with its gap in the majority spin. The crystal's carriers and moments are those of holes in its anions' p bands. A functional without exact exchange spreads such holes too far, and so can a hybrid on the same symmetric structure. A real crystal would probably trap them, on single anions or in bonds between two, and not be a magnetic metal."]}}